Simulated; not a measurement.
{"formula": "C11H13NO", "space_group": "P2_1", "property": "effective masses", "method": {"name": "r²SCAN+rVV10 without spin–orbit coupling or phonons, as the bare bands' conductivity masses, averaged over each edge's carriers at 300 K", "program": "The DFT code and BoltzTraP2 26.3.1"}, "notes": ["A carrier's mass is the harmonic mean over directions.", "The distance to the next band is the least at one k-point, among the states within 0.1 eV of the edge.", "Values are capped at 50 mₑ. A heavier mass is only rough, and the interpolation's noise can make it far too light.", "Coordinates of k are in the reciprocal axes of the conventional cell.", "The remaining notes are on the crystal's structure and ground state.", "In a crystal of molecules, the gap in r²SCAN+rVV10 was typically 35 to 45% narrower than by G₀W₀ in our tests."], "caution": "Some of these results are doubtful; see the notes after them.", "structure": {"cell": {"a": 7.382, "b": 5.068, "c": 12.224, "beta": 102.31}, "sites": [["C", "2a", 0.0026, 0, 0.2302], ["C", "2a", 0.006, 0.154, 0.1364], ["C", "2a", 0.1399, 0.8138, 0.2668], ["C", "2a", 0.1474, 0.1173, 0.0791], ["C", "2a", 0.278, 0.0791, 0.5719], ["C", "2a", 0.2858, 0.778, 0.2113], ["C", "2a", 0.2854, 0.9311, 0.1161], ["C", "2a", 0.4224, 0.0385, 0.8188], ["C", "2a", 0.4098, 0.3746, 0.3317], ["C", "2a", 0.4415, 0.5916, 0.2547], ["C", "2a", 0.4809, 0.1076, 0.6171], ["H", "2a", 0.0994, 0.8019, 0.8916], ["H", "2a", 0.0467, 0.3019, 0.5057], ["H", "2a", 0.106, 0.5273, 0.7234], ["H", "2a", 0.1341, 0.6992, 0.3409], ["H", "2a", 0.1502, 0.2356, 0.0054], ["H", "2a", 0.2476, 0.4814, 0.5537], ["H", "2a", 0.272, 0.3443, 0.3461], ["H", "2a", 0.3175, 0.8978, 0.7785], ["H", "2a", 0.3505, 0.2172, 0.8363], ["H", "2a", 0.3953, 0.9076, 0.0707], ["H", "2a", 0.4513, 0.754, 0.4252], ["H", "2a", 0.4946, 0.9538, 0.8985], ["H", "2a", 0.4889, 0.1959, 0.3283], ["O", "2a", 0.2005, 0.8591, 0.5634], ["N", "2a", 0.1854, 0.3021, 0.5413]], "relaxed_in": "r²SCAN+rVV10", "starting_structure": "a measured one from the Crystallography Open Database"}, "values": {"electron_mass_mₑ": 2.1, "electron_masses_by_direction_mₑ": {"along b": 1.1, "at 18° from [101]": 2.3, "at 11° from [10−1]": 11}, "electron_density_of_states_mass_mₑ": 2.8, "effective_density_of_conduction_states_at_300_K_per_cm3": 1.2e+20, "conduction_bottom_at": "zone-boundary point k = (0, 0, 0.5)", "distance_to_the_next_conduction_band_eV": 0.08, "hole_mass_mₑ": 8.8, "hole_masses_by_direction_mₑ": {"along b": 3.8, "at 5° from a": 15, "at 5° from the normal to the ab plane": "over 50"}, "hole_density_of_states_mass_mₑ": 10, "effective_density_of_valence_states_at_300_K_per_cm3": 8.1e+20, "valence_top_at": "near k = (0.5, 0.38, −0.5)", "distance_to_the_next_valence_band_eV": 0.0}, "ground_state": {"method": "r²SCAN+rVV10", "program": "dft", "energy_above_hull_meV_per_atom": 142, "magnetic_order": "none"}, "notes_on_the_results": {"notes": ["Holes, whose edge lies at a point near k = (0.5, 0.38, −0.5): 3.79 mₑ along b, 14.9 at 5° from a and 110 at 5° from the normal to the ab plane, with a harmonic mean of 8.81. Their density-of-states mass, with all bands and valleys, is 10.2 mₑ. At the edge's own wavevector, the next band lies 0.10 eV lower. Among the states within 0.1 eV of the edge, that vertical distance falls to zero."], "on_the_method": {"known_error": "We have no test on crystals of molecules or on bands as narrow as its holes', whose masses depend strongly on the functional, and whose real carriers often hop as small polarons."}}, "run_times": {"this_property": ["r²SCAN+rVV10 single point with band energies, 6 runs (52 atoms, 24 k-points): from 7 s (bands at 1 k-point) to 2.3 min (bands at 320 k-points) on 16 vCPUs, summing to 6.0 min.", "BoltzTraP2, band interpolation and Boltzmann transport (52 atoms, 5 bands, 503 irreducible k-points): 3 s on 4 vCPUs (Intel Xeon).", "Together these used 97 vCPU-minutes."]}}